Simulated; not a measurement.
{"material": "amorphous SiO₂/largely crystalline HfO₂ with an oxide layer of Gd, at 10.9×10¹⁴ cations/cm²", "family": "thinner and thicker dipole layers between amorphous silica and largely crystalline hafnia", "design": {"dopant": "Gd", "codopant": null, "share": 50, "cations": 12}, "added_cations_1e14_per_cm2": {"Gd": 10.88}, "method": "Learned potentials made this structure. NEP89 quenched the two films, and PET-MAD relaxed them, and then, with every mass set to 25 u, melted the middle of the stack at 5000 K, held it at 3200 K for 4.5 ps, cooled it to 1400 K in 9 ps and then to 100 K, and relaxed it. r²SCAN in VASP at 420 eV (PAW, Γ point, dipole correction) then relaxed it for up to 12 steps, towards 0.12 eV/Å. Atoms tagged 0 stayed where the potentials put them, and those tagged 2 moved as one body. A threshold shift is the vacuum step of a blank, which is the same stack with a layer of HfO₂, less this stack's. The learned potential is poor for open 4f shells, so it melted Y in place of Gd, and only the DFT relaxation tells the two apart. There Gd is trivalent, with its 4f electrons held in the core, so their levels are left out of the gap. Our DFT code has no PAW file of Eu, Gd or Yb with 4f in the core, so VASP calculated these cells. The undoped ones are our DFT code's. The blank's layer has as many cations as this one. What HSE06 adds to the blank is taken from a blank with eight. No cell was tested for whether bonds still join the silica to the hafnia.", "check_against_measurements": "At this dose the method failed its check. With La, Al and Y, mean shifts from the blank were 0.37 V off, where predicting no shift gives 0.29, though the three came out in the measured order. From the stack with no layer, which wasn't the check's zero, they were 0.20 V off. The measured values were interpolated or scaled from other doses, and the other elements and quantities are unchecked at this one. Measured with Gd alone, in other stacks: about −0.35 V from a cap of unknown dose, though +0.11 V without the gate's silicon overlayer (Caraveo-Frescas et al., Applied Physics Letters, 2012).", "limits": "There is no silicon channel, gate metal or fixed charge, and the layer was put at the interface by hand. The potentials have no explicit long-range electrostatics. PET-MAD's energies favour large dipoles more than r²SCAN's do, so it probably exaggerates differences between layers. The slab's free faces can set its gap. The melt's height is fixed by an assumed volume for each oxide, which the added thickness mostly repeats.", "note": "This is one small glass. Its step scatters from glass to glass by 0.6 to 1.2 V, depending on the layer, so only the mean of many is a prediction. A state's shares are of its weight inside VASP's PAW spheres, and another division would give other shares.", "zero_of_the_shifts": "The blank only adds HfO₂ to HfO₂, which should shift nothing, yet its vacuum step lies 0.41 ± 0.05 V from that of the stack with no layer, for an unknown cause. So the zero of these shifts is unsure by about that much, and those from the blank were mostly more negative than the measured ones.", "threshold_shift_of_all_cells_V": {"mean": -0.701, "standard_error": 0.078, "cells": 128, "mean_from_the_stack_with_no_layer": -0.291}, "r2SCAN": {"vacuum_step_hafnia_less_silica_eV": -3.058, "slab_gap_eV": 3.248, "highest_filled_state_shares": {"Si": 0.01, "O": 0.96, "Hf": 0.0, "Gd": 0.02}, "lowest_empty_state_shares": {"Si": 0.0, "O": 0.22, "Hf": 0.67, "Gd": 0.11}, "threshold_shift_V": 1.129, "largest_force_left_eV_per_angstrom": 0.679, "dopants": {"Gd": {"effective_coordination_number": 5.37, "oxygen_bond_angstrom": 2.301, "share_of_its_oxygens_on_Si": 0.48, "share_of_its_oxygens_on_Hf": 0.48}}, "Si_O_Si_bridges": 40, "oxygens_on_one_Si": 16, "O_O_bonds": 0}, "structure_from_the_learned_potentials": {"cell_angstrom": [10.5, 10.5, 31.0], "elements": "Si Si O O Si O O Si O Si Si Si O O O O Si Si O O O O Si O O O O O Si O Si O O O O O Si O Si O Si O O O O O O O O O Si O Si Si Si Si O Si O O O O O Si Si O O O O O O Si O Hf O Hf O O O O O O O O O Hf O Hf Hf O O O O O O Hf Hf O Hf Hf O O O O O O Hf Hf O Hf Hf Hf O O Hf O Hf O O Hf O Hf O O Hf Hf O Hf O O O O O O Hf O O O O Hf O Hf O O O O Gd O Gd Gd Gd O O O O O Gd Gd O O O Gd Gd O O O Gd O Gd Gd Gd O O O", "tags": "011000010001101000101101010110100101011010111000000101110001111011010101222121111121211212211212111121122221112122212222222212112221112211221111111111111111111111111111111111", "positions_angstrom": [[4.136, 7.156, 6.495], [6.478, 1.378, 14.092], [9.662, 2.684, 10.533], [8.192, 3.64, 8.813], [0.783, 10.255, 6.147], [3.46, 0.611, 9.179], [5.888, 6.121, 8.714], [4.77, 6.198, 11.857], [10.328, 5.417, 8.092], [1.398, 2.364, 6.641], [1.23, 7.497, 6.066], [10.236, 5.32, 14.318], [8.016, 9.371, 11.056], [1.045, 3.868, 6.217], [3.049, 0.295, 12.006], [9.166, 0.664, 9.012], [3.33, 0.616, 7.572], [4.938, 7.411, 9.11], [3.756, 6.694, 13.016], [4.761, 0.127, 7.032], [6.596, 0.202, 12.943], [1.496, 8.259, 14.369], [5.347, 4.935, 7.692], [1.16, 1.104, 10.374], [4.253, 4.158, 8.601], [0.614, 5.587, 13.013], [7.31, 9.97, 7.248], [1.232, 6.536, 10.11], [7.794, 0.292, 11.8], [4.71, 5.647, 6.376], [7.793, 5.591, 12.408], [0.608, 2.029, 8.022], [0.932, 1.259, 5.512], [9.163, 0.624, 12.645], [3.703, 7.352, 8.054], [6.193, 5.876, 12.618], [5.804, 9.42, 7.316], [6.105, 3.42, 10.222], [8.335, 0.684, 16.366], [8.168, 1.87, 6.867], [10.411, 1.663, 9.481], [9.794, 10.191, 6.743], [1.092, 0.968, 14.413], [7.466, 1.565, 10.879], [9.091, 2.047, 16.463], [0.265, 6.257, 5.623], [1.03, 7.616, 7.696], [5.348, 8.243, 6.248], [2.071, 10.156, 7.165], [5.714, 8.797, 8.82], [7.937, 3.423, 7.24], [3.478, 2.572, 10.687], [8.584, 0.428, 7.49], [2.801, 1.08, 10.614], [4.525, 3.677, 10.147], [9.095, 8.139, 10.972], [6.418, 3.913, 7.063], [10.377, 4.962, 6.53], [2.784, 7.264, 5.638], [4.676, 7.366, 10.713], [10.356, 8.49, 11.957], [8.086, 4.194, 11.596], [10.496, 3.777, 14.751], [0.256, 6.779, 8.861], [7.764, 3.106, 10.311], [8.344, 6.85, 11.612], [2.973, 2.084, 6.942], [9.515, 7.712, 9.46], [0.846, 8.879, 5.296], [6.888, 0.638, 15.574], [8.918, 4.305, 6.285], [1.259, 7.446, 15.779], [3.505, 0.329, 25.64], [10.124, 7.326, 24.176], [5.991, 2.077, 23.876], [8.416, 5.536, 21.472], [5.988, 5.576, 23.884], [0.723, 0.458, 18.189], [9.752, 2.083, 19.98], [1.049, 3.845, 17.983], [4.481, 8.995, 20.081], [5.226, 2.038, 20.421], [0.739, 9.075, 23.884], [9.727, 5.482, 19.939], [0.737, 5.578, 23.89], [9.672, 9.239, 17.816], [7.934, 10.409, 17.753], [2.212, 2.078, 25.268], [5.76, 0.098, 20.116], [8.753, 3.826, 25.645], [8.714, 2.082, 23.681], [5.758, 7.444, 18.23], [9.904, 0.316, 22.009], [3.467, 2.084, 23.684], [9.796, 9.249, 19.913], [10.124, 3.827, 24.173], [3.51, 1.977, 21.575], [2.905, 1.406, 16.46], [0.431, 3.802, 19.883], [8.569, 2.135, 21.61], [5.989, 9.076, 23.881], [9.819, 7.372, 21.984], [7.047, 5.708, 19.834], [3.465, 9.075, 23.688], [3.502, 3.826, 25.643], [8.711, 5.576, 23.688], [2.21, 5.576, 25.273], [3.15, 9.092, 21.579], [7.405, 0.502, 21.407], [8.456, 9.097, 21.524], [2.21, 9.075, 25.272], [0.693, 0.472, 20.319], [8.753, 0.329, 25.635], [8.752, 7.327, 25.646], [7.459, 9.075, 25.269], [1.87, 5.309, 20.178], [10.127, 0.327, 24.168], [6.312, 3.825, 25.694], [3.462, 5.576, 23.686], [7.461, 2.078, 25.265], [3.502, 7.326, 25.641], [4.877, 0.327, 24.17], [6.314, 0.329, 25.694], [1.062, 3.825, 25.7], [3.311, 5.728, 21.592], [7.459, 5.575, 25.271], [7.064, 9.024, 20.003], [5.724, 3.953, 19.757], [1.064, 0.328, 25.694], [1.062, 7.329, 25.704], [6.311, 7.327, 25.697], [2.148, 0.344, 21.8], [7.316, 3.688, 21.297], [4.644, 0.207, 21.993], [4.874, 3.826, 24.169], [8.713, 9.073, 23.686], [4.216, 3.884, 21.98], [4.467, 5.702, 19.905], [0.739, 2.078, 23.881], [4.874, 7.324, 24.17], [1.846, 2.379, 20.465], [5.877, 7.359, 20.272], [4.632, 7.283, 22.019], [9.895, 3.853, 22.01], [2.525, 6.607, 16.334], [6.564, 3.81, 17.989], [4.42, 6.474, 15.145], [8.626, 5.362, 13.81], [10.414, 9.804, 13.848], [0.582, 7.294, 20.275], [6.009, 9.113, 16.817], [4.954, 1.767, 14.469], [7.356, 7.308, 21.776], [9.314, 9.975, 15.768], [6.34, 7.143, 15.757], [4.171, 4.887, 11.18], [3.231, 0.392, 14.285], [9.45, 2.796, 12.937], [8.813, 7.539, 17.786], [4.005, 9.292, 15.877], [7.526, 2.541, 13.845], [4.896, 2.573, 16.815], [7.251, 6.039, 17.491], [4.299, 4.605, 16.221], [0.949, 8.513, 16.988], [2.094, 7.365, 21.804], [2.835, 10.068, 17.694], [10.485, 6.42, 15.505], [2.967, 5.047, 18.016], [0.752, 2.236, 16.38], [1.652, 7.121, 12.075], [5.045, 0.281, 18.183], [4.044, 3.375, 18.659], [1.893, 9.239, 19.862]]}, "structure_after_r2SCAN": {"cell_angstrom": [10.5, 10.5, 31.0], "elements": "Si Si O O Si O O Si O Si Si Si O O O O Si Si O O O O Si O O O O O Si O Si O O O O O Si O Si O Si O O O O O O O O O Si O Si Si Si Si O Si O O O O O Si Si O O O O O O Si O Hf O Hf O O O O O O O O O Hf O Hf Hf O O O O O O Hf Hf O Hf Hf O O O O O O Hf Hf O Hf Hf Hf O O Hf O Hf O O Hf O Hf O O Hf Hf O Hf O O O O O O Hf O O O O Hf O Hf O O O O Gd O Gd Gd Gd O O O O O Gd Gd O O O Gd Gd O O O Gd O Gd Gd Gd O O O", "tags": "011000010001101000101101010110100101011010111000000101110001111011010101222121111121211212211212111121122221112122212222222212112221112211221111111111111111111111111111111111", "positions_angstrom": [[4.136, 7.156, 6.495], [6.228, 1.532, 13.695], [9.696, 2.672, 10.556], [8.192, 3.64, 8.813], [0.783, 10.255, 6.147], [3.46, 0.611, 9.179], [5.888, 6.121, 8.714], [4.785, 6.196, 11.852], [10.328, 5.417, 8.092], [1.398, 2.364, 6.641], [1.23, 7.497, 6.066], [10.39, 5.555, 14.025], [7.941, 9.412, 10.884], [1.045, 3.868, 6.217], [3.003, 0.05, 11.828], [9.166, 0.664, 9.012], [3.33, 0.616, 7.572], [4.938, 7.411, 9.11], [3.855, 6.788, 13.029], [4.761, 0.127, 7.032], [6.359, 0.285, 12.63], [1.681, 8.558, 14.101], [5.347, 4.935, 7.692], [1.148, 1.069, 10.353], [4.253, 4.158, 8.601], [0.748, 6.021, 12.793], [7.31, 9.97, 7.248], [1.247, 6.582, 10.081], [7.648, 0.335, 11.592], [4.71, 5.647, 6.376], [7.845, 5.665, 12.272], [0.608, 2.029, 8.022], [0.932, 1.259, 5.512], [8.92, 0.68, 12.558], [3.703, 7.352, 8.054], [6.249, 5.899, 12.507], [5.804, 9.42, 7.316], [6.052, 3.509, 10.272], [8.196, 0.875, 15.83], [8.168, 1.87, 6.867], [10.403, 1.666, 9.48], [9.794, 10.191, 6.743], [1.003, 1.082, 14.051], [7.402, 1.594, 10.644], [9.078, 2.143, 15.471], [0.265, 6.257, 5.623], [1.03, 7.616, 7.696], [5.348, 8.243, 6.248], [2.071, 10.156, 7.165], [5.714, 8.797, 8.82], [7.937, 3.423, 7.24], [3.468, 2.535, 10.733], [8.584, 0.428, 7.49], [2.772, 1.05, 10.568], [4.464, 3.694, 10.166], [9.074, 8.228, 10.809], [6.418, 3.913, 7.063], [10.377, 4.962, 6.53], [2.784, 7.264, 5.638], [4.596, 7.362, 10.696], [10.385, 8.69, 11.669], [8.138, 4.296, 11.446], [10.752, 4.04, 14.471], [0.256, 6.779, 8.861], [7.687, 3.17, 10.274], [8.374, 6.98, 11.566], [2.973, 2.084, 6.942], [9.466, 7.707, 9.332], [0.846, 8.879, 5.296], [6.684, 0.852, 15.21], [8.918, 4.305, 6.285], [1.283, 7.742, 15.468], [3.15, 0.563, 25.11], [9.769, 7.561, 23.646], [5.636, 2.312, 23.346], [8.095, 5.764, 21.002], [5.633, 5.81, 23.353], [0.494, 0.713, 17.788], [9.458, 2.289, 19.5], [0.756, 4.017, 17.567], [4.158, 9.252, 19.489], [5.007, 2.264, 20.039], [0.384, 9.309, 23.354], [9.335, 5.605, 19.403], [0.382, 5.812, 23.36], [9.628, 9.602, 17.404], [7.957, 10.857, 17.363], [1.856, 2.312, 24.738], [5.5, 0.346, 19.697], [8.398, 4.06, 25.115], [8.359, 2.316, 23.151], [5.599, 7.51, 17.746], [9.604, 0.602, 21.552], [3.112, 2.318, 23.154], [9.517, 9.607, 19.516], [9.769, 4.061, 23.643], [3.223, 2.22, 21.065], [2.832, 1.419, 16.151], [0.111, 3.995, 19.419], [8.268, 2.357, 21.109], [5.634, 9.31, 23.351], [9.47, 7.564, 21.44], [6.729, 5.917, 19.456], [3.11, 9.309, 23.158], [3.147, 4.061, 25.113], [8.356, 5.81, 23.158], [1.855, 5.81, 24.743], [2.836, 9.287, 21.042], [7.132, 0.696, 20.94], [8.147, 9.328, 21.002], [1.855, 9.31, 24.741], [0.408, 0.718, 19.886], [8.398, 0.564, 25.105], [8.396, 7.561, 25.116], [7.104, 9.309, 24.739], [1.521, 5.476, 19.764], [9.772, 0.561, 23.638], [5.957, 4.06, 25.164], [3.107, 5.81, 23.156], [7.106, 2.312, 24.735], [3.146, 7.56, 25.111], [4.522, 0.562, 23.64], [5.959, 0.563, 25.164], [0.707, 4.059, 25.17], [2.98, 5.968, 21.084], [7.104, 5.81, 24.741], [6.763, 9.254, 19.433], [5.465, 4.164, 19.319], [0.709, 0.562, 25.164], [0.706, 7.563, 25.174], [5.956, 7.562, 25.167], [1.881, 0.562, 21.281], [7.01, 3.913, 20.883], [4.324, 0.405, 21.492], [4.518, 4.061, 23.639], [8.358, 9.307, 23.156], [3.897, 4.123, 21.479], [4.156, 5.934, 19.424], [0.384, 2.313, 23.351], [4.519, 7.559, 23.64], [1.541, 2.628, 20.032], [5.562, 7.585, 19.751], [4.293, 7.55, 21.493], [9.566, 4.075, 21.519], [2.476, 6.994, 16.239], [6.422, 3.967, 17.636], [4.501, 6.821, 15.125], [8.749, 5.399, 13.632], [10.301, 9.879, 13.576], [0.2, 7.476, 19.666], [6.154, 9.297, 16.559], [4.706, 1.883, 14.083], [7.024, 7.584, 21.257], [9.001, 9.984, 15.403], [6.616, 7.331, 15.491], [4.107, 4.901, 11.209], [3.128, 0.306, 14.017], [9.381, 2.852, 12.921], [8.923, 7.804, 17.657], [4.119, 9.283, 15.632], [7.257, 2.705, 13.459], [4.782, 2.729, 16.386], [7.405, 6.191, 17.212], [4.078, 4.782, 15.879], [0.85, 8.918, 16.508], [1.772, 7.594, 21.247], [2.852, 10.088, 17.392], [10.531, 6.708, 15.212], [2.699, 5.184, 17.614], [0.759, 2.359, 15.974], [1.906, 7.514, 11.838], [4.998, 0.565, 17.765], [3.847, 3.506, 18.275], [1.573, 9.436, 19.376]]}, "run_times": ["melt and quench of 2 cells with the learned potential PET-MAD, 64 runs (174 atoms): 2,160 to 6,438 s each on 4 vCPUs (AMD EPYC, Intel Xeon).", "r²SCAN relaxation in VASP, 128 runs (174 atoms): 1,332 to 7,507 s each on 16 vCPUs (AMD EPYC, Intel Xeon).", "HSE06 single point in VASP, 4 runs (174 atoms): 1,498 to 1,744 s each on 16 vCPUs (AMD EPYC)."]}